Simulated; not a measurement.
{"formula": "Sr2InNbO6", "space_group": "P2_1/c", "property": "Seebeck coefficient against doping and temperature", "of": {"carriers": "electrons"}, "method": {"name": "Boltzmann equation at a constant relaxation time, on r²SCAN's bands with spin–orbit coupling", "program": "The DFT code and BoltzTraP2 26.3.1", "known_error": "In our only tests with gaps over 1 eV in r²SCAN, on three oxides and TiCoSb, whose gaps reach 2.2 eV, it fell short of all 14 measured coefficients, typically by a third. Our checks add no k-points between the lines that a note describes, so a value can occasionally be off by several times what they show, above all where many bands cross near an edge, as in a supercell."}, "notes": ["Each mass is that of one parabolic band with as many electrons and the same conductivity or Seebeck coefficient.", "The values without an axis are for grains of all orientations side by side. In so low a symmetry the axes are the conductivity's principal ones, which are found anew at each doping and temperature.", "While one sign of carrier conducts, the coefficient depends on how the relaxation time changes with energy, and not on its length. The second set of values has scattering in proportion to the density of states, which in doped crystals missed measurements by more, nearly always falling short, and sometimes had the wrong sign.", "Doping only moves the Fermi level in the static crystal's bands, which is crude at 10²¹ per cm³. Phonon drag and polarons are left out, and whether the crystal can be so doped or so heated isn't calculated.", "The remaining notes are on the crystal's structure and ground state.", "In a wide-gap oxide of Ti, V, Nb, Ta, Mo or W, the gap in r²SCAN is typically 0 to 15% below the measured edge of absorption, by our tests."], "caution": "Some of these results are doubtful; see the notes after them.", "structure": {"cell": {"a": 5.734, "b": 5.769, "c": 9.947, "beta": 125.29}, "sites": [["Sr", "4e", 0.2435, 0.0303, 0.7496], ["In", "2a", 0, 0, 0], ["Nb", "2d", 0.5, 0, 0.5], ["O", "4e", 0.1909, 0.206, 0.4646], ["O", "4e", 0.2579, 0.7257, 0.4623], ["O", "4e", 0.33, 0.0162, 0.2605]], "relaxed_in": "r²SCAN", "starting_structure": "a measured one from the Crystallography Open Database"}, "values": {"net_doping_per_cm3": [1e+18, 1e+19, 1e+20, 1e+21], "seebeck_coefficient_microvolt_per_K": {"300 K": [-590, -395, -228, -128], "600 K": [-780, -582, -387, -211], "900 K": [-846, -648, -450, -258]}, "seebeck_coefficient_with_scattering_by_density_of_states_microvolt_per_K": {"300 K": [-473, -277, -97, 27], "600 K": [-639, -441, -245, -67], "900 K": [-725, -526, -329, -139]}, "seebeck_coefficient_by_axis_microvolt_per_K": {"best conducting": {"300 K": [-590, -395, -226, -123], "600 K": [-777, -579, -384, -208], "900 K": [-842, -644, -446, -254]}, "second": {"300 K": [-587, -392, -225, -128], "600 K": [-776, -578, -383, -207], "900 K": [-842, -644, -446, -254]}, "third": {"300 K": [-596, -402, -238, -137], "600 K": [-794, -596, -401, -224], "900 K": [-860, -662, -464, -272]}}, "conductivity_over_relaxation_time_1e18_per_ohm_m_s": {"300 K": [0.014, 0.13, 1.2, 6.6], "600 K": [0.005, 0.05, 0.49, 4.0], "900 K": [0.0031, 0.031, 0.31, 2.8]}, "conductivity_over_relaxation_time_by_axis_1e18_per_ohm_m_s": {"best conducting": {"300 K": [0.017, 0.17, 1.5, 8.2], "600 K": [0.0062, 0.062, 0.61, 5.0], "900 K": [0.0038, 0.038, 0.37, 3.4]}, "second": {"300 K": [0.016, 0.15, 1.3, 7.3], "600 K": [0.0056, 0.056, 0.54, 4.4], "900 K": [0.0034, 0.034, 0.33, 3.0]}, "third": {"300 K": [0.0082, 0.08, 0.69, 4.2], "600 K": [0.0033, 0.033, 0.32, 2.7], "900 K": [0.0021, 0.021, 0.21, 2.0]}}, "fermi_level_above_the_conduction_band_bottom_eV": {"300 K": [-0.11, -0.04, 0.02, 0.1], "600 K": [-0.33, -0.21, -0.09, 0.04], "900 K": [-0.58, -0.4, -0.22, -0.04]}, "conductivity_mass_in_electron_masses": {"300 K": [2.1, 2.1, 2.4, 4.3], "600 K": [5.6, 5.6, 5.8, 7.0], "900 K": [9.1, 9.1, 9.2, 10]}, "seebeck_mass_in_electron_masses": {"300 K": [2.1, 2.2, 2.6, 4.9], "600 K": [4.6, 4.6, 4.7, 5.3], "900 K": [5.1, 5.1, 5.1, 5.2]}, "highest_power_factor_over_relaxation_time_1e10_W_per_m_K2_s": {"300 K": 11, "600 K": 18, "900 K": 19}, "doping_at_that_power_factor_per_cm3": {"300 K": 1e+21, "600 K": 1e+21, "900 K": 1e+21}, "seebeck_coefficient_at_that_power_factor_microvolt_per_K": {"300 K": -128, "600 K": -211, "900 K": -258}, "gap_of_these_bands_eV": 4.21}, "ground_state": {"method": "r²SCAN", "program": "dft", "energy_above_hull_meV_per_atom": 0, "magnetic_order": "none"}, "notes_on_the_results": {"notes": ["The bands have a gap of 4.21 eV, against a gap of 4.22 eV without spin–orbit coupling.", "Within 0.3 eV of their bottom, the conduction bands have minima at Γ (one valley), at the zone-boundary point k = (0.5, 0.5, −0.5) (one valley, 0.06 eV higher), at the zone-boundary point k = (0.5, 0.5, −0.5) (one valley, 0.07 eV higher), at Γ (one valley, 0.12 eV higher) and further off at other points. Here k is in the reciprocal axes of the conventional cell. Valleys with a barrier of under 15 meV between them count as one. Where two bands cross, the interpolation can make the crossing look like a valley.", "The sums count the calculated bands' states within 1.2 eV of the band edges, with BoltzTraP2's limit on the Fermi function's argument (fd._FD_XMAX) set to 60. For the second set, our script finds the mean squared velocity at each energy in bins of 0.005 meV, on up to eight randomly shifted k-meshes.", "BoltzTraP2 interpolated the bands from 660 k-points that symmetry leaves distinct, and misses further points near the edges by about 2 meV. The crystal's lattice planes lie up to 8.1 Å apart, so each k-point near a band edge was put on a line of 12 across the zone, at right angles to those planes. As a check, the sums were repeated with lines of half as many, and with a Fourier series that is smoother from one line to the next, each time with other random shifts. That changes the given tables of Seebeck coefficients and conductivities by 1% or less, with a coefficient's size taken as at least 86 μV/K and at most 500.", "The highest power factor is sought among the dopings of 10¹⁷ to 10²¹ per cm³ that give the coefficient the carriers' own sign, and leave the Fermi level within 0.5 eV of the gap. At 300, 600 and 900 K it is still rising at one of those limits.", "The remaining notes are on the crystal's structure and ground state.", "Learned potentials relaxed some other structures of this formula and put them higher, and DFT didn't calculate them, so one may still be lower."]}, "run_times": {"this_property": ["r²SCAN+SOC single point with band energies, 4 runs (20 atoms, 36 k-points): from 40 s (bands at 48 k-points) to 4.3 min (bands at 217 k-points) on 16 vCPUs, summing to 11 min.", "BoltzTraP2, band interpolation and Boltzmann transport, 3 runs (20 atoms, 23 bands): from 48 s to 93 s (both of those: 660 irreducible k-points) on 4 vCPUs (Intel Xeon), summing to 3.2 min.", "BoltzTraP2, band interpolation and search for valleys (20 atoms, 23 bands, 232 irreducible k-points): 3 s on 4 vCPUs (AMD EPYC).", "Together these used 3.2 vCPU-hours."]}}